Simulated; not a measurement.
{"material": "amorphous La₀.₈Sc₀.₂O₁.₅ on monolayer MoS₂", "family": "amorphous insulators on monolayer channels", "design": {"channel": "MoS2", "host": "La", "guest": "Sc", "share": 0.2, "nitrogen": 0}, "what": "one periodic stack of amorphous La₀.₈Sc₀.₂O₁.₅ and monolayer MoS₂, with two interfaces", "formula": "La32Mo12Sc8H8O64S24", "method": "A stack is periodic, with one perfect trigonal prismatic sheet of 12 formula units between the two faces of a film of the insulator. The film was melted and quenched alone by the learned potential PET-MAD, with every mass set to 25 u, and four hydrogens on each face, which extra anions balance (two H₂O in an oxide). Restraints kept it within 21 Å, the anions apart, and each hydrogen on an anion near its face. That potential, with D3's dispersion, laid the sheet on the film and set the stack's height. Then r²SCAN+rVV10 relaxed its atoms for up to about eight steps at Γ, and r²SCAN at one other k-point lined up the sheet and the film's middle by the potentials at their atoms. The insulator's edges are medians over 6 cells of the glass alone, which PET-MAD quenched and r²SCAN relaxed. They are from PBE0 with 1/ε∞ of exact exchange, in one snapshot of PET-MAD's zero-point and 300 K vibrations. The sheet is cut from the 2H crystal, as r²SCAN+rVV10 relaxes that. Its edges are the free sheet's in HSE06, each moved as spin–orbit coupling moves r²SCAN's. The code is our DFT code, but for the crystal, the spin–orbit shifts and the glass's ε∞, which are VASP's.", "check_against_measurements": {"summary": "This method failed its check, against 20 barriers for holes by photoemission on MoS₂ and WS₂ of one or more layers. A change of insulator was 1.31 eV off (root mean square), where 0.5 was allowed and predicting no change gives 1.28. The values were 1.0 eV off, and the worst, one each of TiO₂ and ZnO, 2.5 eV. Three changes of channel on silica were 0.95 eV off, against 0.57. Six conduction edges by internal photoemission were from 0.4 eV too low to 1.4 eV too high. These figures are from before hydrogen was tethered to the anions in the melt. The channel's gap, which the barrier for electrons subtracts, is unchecked, as are the density, the permittivity and the bonds.", "properties": {}}, "caveats": ["The barriers rest on the dipoles of the film's faces, which the potential and the assumed amount of hydrogen set, and the standard errors leave that out. The potential feels no long-range field, and nothing keeps a film unpolarised. So a stack's barriers are for the film's middle, between faces whose own can differ by 2 eV. An insulator that is grown on a sheet may meet it quite differently, and its screening of the sheet's gap isn't included.", "A stack has a gap if r²SCAN gives it over 0.3 eV at its one k-point. The others are averaged in, and the mean is unsound if they are the majority.", "By our own rule, a cell is partly crystallised if its cations' strongest Bragg peak is over half a perfect crystal's. Glassy ones have 0.15 to 0.4 of it, and some lie between.", "The hybrid's gaps of these glasses can miss those of real films by about 2 eV either way. Silica's is 9.9 eV against a measured 8.9 (Afanas'ev and Stesmans, 2000).", "The quick quench leaves defects in some films, such as molecules of water, or silicon with under four anions."], "this_stack": {"electron_barrier_ev": 3.873, "hole_barrier_ev": -0.635, "r2scan_gap_at_one_k_point_ev": 0.793}, "mean_of_all_stacks": {"electron_barrier_ev": 3.79, "hole_barrier_ev": -0.552, "percent_with_a_gap": 93.333}, "partly_crystallised": false, "strongest_bragg_peak_of_the_cations": 0.38, "closest_pair_across_without_hydrogen": {"atoms": "S–O", "angstrom": 2.84}, "hydrogens_on_no_anion": 0, "oxygens_with_two_or_more_hydrogens": 0, "quench_ps": 15.9, "structure_from_learned_potential": {"lattice_angstrom": [[11.0, 0.0, 0.0], [-5.5, 9.526, 0.0], [0.0, 0.0, 24.838]], "sites_fractional": [["Mo", 0.1458, 0.6448, 0.074], ["S", 0.8104, 0.3139, 0.0111], ["S", 0.8125, 0.3107, 0.1352], ["Mo", 0.3113, 0.9798, 0.0735], ["S", 0.9763, 0.6442, 0.0145], ["S", 0.9782, 0.6458, 0.1375], ["Mo", 0.1441, 0.146, 0.0736], ["S", 0.8087, 0.8085, 0.0127], ["S", 0.8098, 0.8128, 0.1375], ["Mo", 0.3097, 0.4772, 0.0733], ["S", 0.9776, 0.1439, 0.0103], ["S", 0.9777, 0.1464, 0.1358], ["Mo", 0.4774, 0.8118, 0.0738], ["S", 0.1446, 0.4795, 0.0102], ["S", 0.1441, 0.4768, 0.1356], ["Mo", 0.4763, 0.3116, 0.0743], ["S", 0.1423, 0.9775, 0.0114], ["S", 0.1452, 0.9806, 0.1366], ["Mo", 0.6429, 0.644, 0.0754], ["S", 0.3108, 0.3109, 0.011], ["S", 0.3097, 0.3122, 0.1363], ["Mo", 0.811, 0.9786, 0.0739], ["S", 0.4791, 0.6452, 0.0118], ["S", 0.4751, 0.6447, 0.1366], ["Mo", 0.6434, 0.1455, 0.0735], ["S", 0.3112, 0.8127, 0.0109], ["S", 0.3127, 0.8145, 0.1359], ["Mo", 0.8087, 0.4773, 0.0755], ["S", 0.4769, 0.1465, 0.0109], ["S", 0.4776, 0.1458, 0.1366], ["Mo", 0.9768, 0.8126, 0.0752], ["S", 0.6441, 0.4789, 0.0125], ["S", 0.6413, 0.4771, 0.138], ["Mo", 0.9787, 0.312, 0.0726], ["S", 0.6434, 0.9779, 0.0113], ["S", 0.6443, 0.9791, 0.1362], ["O", 0.8181, 0.0073, 0.3459], ["O", 0.5045, 0.3144, 0.3421], ["O", 0.9527, 0.3203, 0.5181], ["O", 0.1881, 0.6659, 0.2468], ["O", 0.3036, 0.5777, 0.5173], ["O", 0.6805, 0.9094, 0.6262], ["O", 0.8939, 0.3108, 0.7486], ["O", 0.775, 0.7809, 0.4086], ["O", 0.6654, 0.3436, 0.7828], ["La", 0.6233, 0.8292, 0.7132], ["O", 0.868, 0.3319, 0.405], ["Sc", 0.4416, 0.0376, 0.5247], ["La", 0.6881, 0.2764, 0.6857], ["La", 0.6317, 0.2807, 0.4305], ["O", 0.524, 0.6975, 0.8014], ["La", 0.2698, 0.5725, 0.3349], ["O", 0.0012, 0.1066, 0.5868], ["O", 0.9775, 0.6424, 0.4784], ["Sc", 0.7608, 0.6142, 0.6565], ["O", 0.8505, 0.8359, 0.8861], ["La", 0.6042, 0.5676, 0.3443], ["La", 0.997, 0.0538, 0.8619], ["O", 0.6043, 0.1215, 0.3514], ["O", 0.6684, 0.8264, 0.5134], ["O", 0.3834, 0.3757, 0.7812], ["O", 0.3894, 0.7432, 0.6776], ["O", 0.8841, 0.6528, 0.8062], ["La", 0.8598, 0.2262, 0.3235], ["O", 0.1156, 0.0883, 0.697], ["La", 0.7843, 0.0679, 0.5521], ["O", 0.8508, 0.2596, 0.6267], ["O", 0.7249, 0.5125, 0.4047], ["O", 0.873, 0.5417, 0.7012], ["La", 0.3446, 0.3194, 0.6822], ["O", 0.1091, 0.3191, 0.3687], ["O", 0.3301, 0.0391, 0.2934], ["La", 0.8608, 0.6307, 0.8999], ["O", 0.1722, 0.7504, 0.3459], ["Sc", 0.5142, 0.3362, 0.5595], ["O", 0.6566, 0.4198, 0.6228], ["La", 0.3607, 0.9353, 0.3798], ["O", 0.3743, 0.4666, 0.2965], ["O", 0.611, 0.0751, 0.4804], ["O", 0.1307, 0.3206, 0.8721], ["O", 0.5717, 0.5744, 0.6908], ["O", 0.9041, 0.0728, 0.463], ["La", 0.0363, 0.9288, 0.6187], ["La", 0.6663, 0.9153, 0.424], ["La", 0.4094, 0.1745, 0.8003], ["O", 0.1345, 0.6046, 0.7855], ["La", 0.6133, 0.7633, 0.8894], ["O", 0.1317, 0.0274, 0.3918], ["La", 0.3988, 0.9609, 0.6547], ["Sc", 0.9069, 0.4868, 0.7813], ["O", 0.2064, 0.9514, 0.562], ["O", 0.4454, 0.7846, 0.3768], ["Sc", 0.9335, 0.9172, 0.3587], ["O", 0.0063, 0.4723, 0.3094], ["O", 0.1024, 0.565, 0.5955], ["O", 0.7697, 0.0422, 0.8895], ["O", 0.9168, 0.7447, 0.3197], ["Sc", 0.3743, 0.4696, 0.4771], ["La", 0.2544, 0.2382, 0.3338], ["O", 0.6225, 0.5672, 0.8758], ["O", 0.7162, 0.2701, 0.2554], ["O", 0.6276, 0.0472, 0.7231], ["O", 0.4303, 0.1638, 0.7096], ["O", 0.5345, 0.5281, 0.5279], ["O", 0.8791, 0.0381, 0.7843], ["Sc", 0.0042, 0.27, 0.4458], ["O", 0.3405, 0.656, 0.8879], ["O", 0.4772, 0.0267, 0.8372], ["O", 0.0947, 0.7489, 0.9077], ["O", 0.8416, 0.8086, 0.695], ["La", 0.2512, 0.8152, 0.8504], ["La", 0.1215, 0.8374, 0.2679], ["Sc", 0.531, 0.1887, 0.2943], ["La", 0.1435, 0.601, 0.685], ["O", 0.0593, 0.0385, 0.2831], ["O", 0.8645, 0.6957, 0.5863], ["O", 0.5181, 0.152, 0.5927], ["La", 0.7199, 0.1431, 0.811], ["O", 0.188, 0.2925, 0.4826], ["La", 0.9557, 0.5908, 0.3851], ["La", 0.8652, 0.4467, 0.5672], ["O", 0.1617, 0.8336, 0.6845], ["O", 0.4164, 0.2058, 0.4909], ["O", 0.1666, 0.3861, 0.6807], ["La", 0.5058, 0.713, 0.5793], ["La", 0.6332, 0.5489, 0.7837], ["La", 0.168, 0.069, 0.4842], ["La", 0.7626, 0.6596, 0.4912], ["La", 0.1925, 0.7223, 0.521], ["O", 0.2917, 0.9202, 0.4653], ["La", 0.1383, 0.3578, 0.5756], ["La", 0.28, 0.5032, 0.8091], ["O", 0.4119, 0.863, 0.5668], ["O", 0.4344, 0.5191, 0.4037], ["O", 0.6928, 0.4081, 0.5105], ["La", 0.9504, 0.1672, 0.6956], ["La", 0.0266, 0.8655, 0.7499], ["O", 0.3324, 0.3189, 0.5922], ["O", 0.1748, 0.9956, 0.8219], ["O", 0.8722, 0.4012, 0.8605], ["H", 0.0053, 0.0434, 0.2535], ["H", 0.7496, 0.3085, 0.2201], ["H", 0.1872, 0.6321, 0.2111], ["H", 0.0477, 0.5342, 0.2779], ["H", 0.7576, 0.0751, 0.924], ["H", 0.951, 0.3984, 0.8763], ["H", 0.2888, 0.6189, 0.921], ["H", 0.15, 0.3474, 0.9094]]}, "structure_after_r2scan": {"lattice_angstrom": [[11.0, 0.0, 0.0], [-5.5, 9.526, 0.0], [0.0, 0.0, 24.838]], "sites_fractional": [["Mo", 0.1759, 0.6146, 0.0776], ["S", 0.8424, 0.2816, 0.0155], ["S", 0.8437, 0.2792, 0.1414], ["Mo", 0.343, 0.9483, 0.0771], ["S", 0.0071, 0.6124, 0.0158], ["S", 0.0103, 0.6141, 0.1416], ["Mo", 0.1761, 0.1143, 0.0781], ["S", 0.8415, 0.7792, 0.0171], ["S", 0.843, 0.7813, 0.1422], ["Mo", 0.3428, 0.4474, 0.078], ["S", 0.0089, 0.1133, 0.0148], ["S", 0.0096, 0.115, 0.1409], ["Mo", 0.5097, 0.7805, 0.078], ["S", 0.1767, 0.4478, 0.0147], ["S", 0.1761, 0.4478, 0.1407], ["Mo", 0.5089, 0.2803, 0.0785], ["S", 0.1742, 0.9461, 0.0147], ["S", 0.1775, 0.9482, 0.1406], ["Mo", 0.6755, 0.6134, 0.0795], ["S", 0.3428, 0.2805, 0.0152], ["S", 0.3421, 0.281, 0.1413], ["Mo", 0.8429, 0.9473, 0.0785], ["S", 0.5108, 0.614, 0.0152], ["S", 0.5077, 0.6137, 0.1416], ["Mo", 0.6759, 0.114, 0.0784], ["S", 0.343, 0.7813, 0.0145], ["S", 0.3446, 0.783, 0.1393], ["Mo", 0.8424, 0.4466, 0.0796], ["S", 0.5104, 0.1154, 0.0149], ["S", 0.5086, 0.1131, 0.141], ["Mo", 0.0093, 0.78, 0.0786], ["S", 0.6768, 0.4479, 0.0162], ["S", 0.6748, 0.4463, 0.1422], ["Mo", 0.0095, 0.281, 0.0776], ["S", 0.676, 0.9465, 0.0156], ["S", 0.6758, 0.947, 0.1413], ["O", 0.8078, 0.0129, 0.3329], ["O", 0.4937, 0.3212, 0.3366], ["O", 0.9328, 0.3289, 0.5154], ["O", 0.2059, 0.682, 0.246], ["O", 0.2813, 0.5794, 0.5141], ["O", 0.6878, 0.9076, 0.6203], ["O", 0.9041, 0.3361, 0.7559], ["O", 0.7591, 0.7904, 0.4021], ["O", 0.6582, 0.3464, 0.7878], ["La", 0.6014, 0.8352, 0.707], ["O", 0.8548, 0.3509, 0.4003], ["Sc", 0.4275, 0.0447, 0.519], ["La", 0.6762, 0.2788, 0.6866], ["La", 0.6158, 0.2903, 0.4273], ["O", 0.5258, 0.7099, 0.7981], ["La", 0.251, 0.5793, 0.3308], ["O", 0.9943, 0.0981, 0.5636], ["O", 0.9592, 0.6537, 0.4752], ["Sc", 0.7342, 0.6122, 0.6564], ["O", 0.8524, 0.8566, 0.9012], ["La", 0.5845, 0.5762, 0.3413], ["La", 0.0094, 0.0747, 0.8705], ["O", 0.5936, 0.126, 0.3495], ["O", 0.6525, 0.8369, 0.5062], ["O", 0.3862, 0.3888, 0.781], ["O", 0.3736, 0.7693, 0.674], ["O", 0.8891, 0.6765, 0.8108], ["La", 0.8481, 0.2341, 0.3206], ["O", 0.0945, 0.095, 0.6895], ["La", 0.7703, 0.0714, 0.5457], ["O", 0.8496, 0.2681, 0.6281], ["O", 0.7038, 0.5234, 0.4035], ["O", 0.8329, 0.5344, 0.7071], ["La", 0.341, 0.3345, 0.6801], ["O", 0.0873, 0.3312, 0.3615], ["O", 0.3218, 0.0372, 0.2931], ["La", 0.8642, 0.6515, 0.9021], ["O", 0.1568, 0.7528, 0.3466], ["Sc", 0.4972, 0.3428, 0.5567], ["O", 0.6323, 0.4177, 0.624], ["La", 0.349, 0.9403, 0.381], ["O", 0.3603, 0.4777, 0.2895], ["O", 0.5873, 0.078, 0.4722], ["O", 0.1424, 0.3412, 0.874], ["O", 0.5446, 0.5757, 0.6878], ["O", 0.8767, 0.091, 0.4521], ["La", 0.9952, 0.9254, 0.6163], ["La", 0.6532, 0.9276, 0.4152], ["La", 0.4075, 0.187, 0.801], ["O", 0.131, 0.6219, 0.7864], ["La", 0.6135, 0.7819, 0.8843], ["O", 0.1141, 0.0392, 0.3912], ["La", 0.347, 0.9681, 0.6434], ["Sc", 0.904, 0.5052, 0.7838], ["O", 0.1861, 0.9491, 0.5684], ["O", 0.4275, 0.7832, 0.3729], ["Sc", 0.9216, 0.9262, 0.354], ["O", 0.9686, 0.4795, 0.293], ["O", 0.0862, 0.5681, 0.5958], ["O", 0.7748, 0.0647, 0.8941], ["O", 0.9045, 0.7518, 0.3154], ["Sc", 0.3536, 0.4715, 0.4734], ["La", 0.2434, 0.2511, 0.3358], ["O", 0.6305, 0.5909, 0.8758], ["O", 0.6967, 0.2684, 0.2454], ["O", 0.6746, 0.0728, 0.7292], ["O", 0.4222, 0.1659, 0.7098], ["O", 0.517, 0.5356, 0.5232], ["O", 0.9147, 0.0575, 0.7914], ["Sc", 0.9879, 0.2883, 0.4418], ["O", 0.344, 0.6712, 0.8856], ["O", 0.4731, 0.032, 0.837], ["O", 0.1045, 0.7584, 0.9165], ["O", 0.8094, 0.7962, 0.7037], ["La", 0.2438, 0.8274, 0.8485], ["La", 0.1126, 0.8402, 0.2696], ["Sc", 0.5195, 0.1912, 0.292], ["La", 0.1336, 0.612, 0.6852], ["O", 0.0601, 0.0452, 0.2789], ["O", 0.8363, 0.691, 0.5863], ["O", 0.5004, 0.1595, 0.5874], ["La", 0.7221, 0.1649, 0.8162], ["O", 0.1663, 0.2995, 0.4776], ["La", 0.9347, 0.5981, 0.3822], ["La", 0.8459, 0.4518, 0.5667], ["O", 0.125, 0.8333, 0.6847], ["O", 0.3968, 0.2141, 0.4886], ["O", 0.1706, 0.4076, 0.6911], ["La", 0.4906, 0.7205, 0.5723], ["La", 0.6366, 0.5659, 0.7805], ["La", 0.1468, 0.0769, 0.4851], ["La", 0.7447, 0.6668, 0.4869], ["La", 0.1707, 0.7263, 0.5203], ["O", 0.2671, 0.9261, 0.4654], ["La", 0.1185, 0.3606, 0.5721], ["La", 0.2752, 0.512, 0.8036], ["O", 0.3993, 0.8715, 0.5606], ["O", 0.3991, 0.4994, 0.3973], ["O", 0.6761, 0.4149, 0.509], ["La", 0.9422, 0.1867, 0.7022], ["La", 0.0144, 0.8963, 0.7512], ["O", 0.3177, 0.3345, 0.5897], ["O", 0.1738, 0.008, 0.8275], ["O", 0.8705, 0.425, 0.8657], ["H", 0.9855, 0.0448, 0.2584], ["H", 0.7718, 0.3641, 0.2418], ["H", 0.2426, 0.6523, 0.2169], ["H", 0.0251, 0.5312, 0.2621], ["H", 0.7615, 0.0993, 0.928], ["H", 0.9532, 0.4259, 0.8795], ["H", 0.2839, 0.6368, 0.9169], ["H", 0.1697, 0.384, 0.9091]]}, "definitions": "The barrier for holes is the channel's valence edge less the insulator's, and that for electrons is the insulator's conduction edge less the channel's. By our own rule, the glass's valence edge passes over one filled level for every 20 anions, which in oxides usually puts it 0.2 to 0.7 eV under the highest, and with nitrogen can put it further. Its conduction edge passes over up to as many empty levels that are spread over fewer than ten atoms.", "run_times": ["r²SCAN and HSE06 on the channel in our DFT code, 2 runs (3 to 12 atoms): 8 to 30 s each on 16 vCPUs (AMD EPYC, Intel Xeon).", "melt, quench and vibrations of the glass with PET-MAD, 6 runs (100 atoms): 1,864 to 2,225 s each on 4 vCPUs (AMD EPYC).", "r²SCAN relaxation of the glass in our DFT code, 6 runs (100 atoms): 293 to 573 s each on 16 vCPUs (AMD EPYC, Intel Xeon).", "levels of the glass in our DFT code, once with HSE06 and twice with dielectric-dependent PBE0, 6 runs (100 atoms): 297 to 589 s each on 16 vCPUs (AMD EPYC, Intel Xeon).", "melt and quench of the film with PET-MAD, 16 runs (112 atoms): 805 to 1,923 s each on 4 vCPUs (AMD EPYC, Intel Xeon).", "relaxation of the sheet on the film with PET-MAD and D3, 16 runs (148 atoms): 328 to 541 s each on 4 vCPUs (AMD EPYC).", "r²SCAN+rVV10 relaxation of the stack in our DFT code, 15 runs (148 atoms): 87 to 281 s each on 16 vCPUs (AMD EPYC, Intel Xeon).", "r²SCAN+rVV10 relaxation of the stack in our DFT code, with no result as it stopped with an error, 2 runs: 368 to 501 s each on 16 vCPUs (AMD EPYC, Intel Xeon)."]}